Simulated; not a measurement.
{"formula": "K2PtPaO6", "space_group": "Fm-3m", "property": "Bader charges", "method": {"name": "r²SCAN, with Bader's analysis of the density", "program": "our DFT code", "known_error": "In our tests on over 100 crystals, our DFT code's and VASP's mean charges of an element differed by 0.01 e in the median, and by about 0.3 e at most, in perchlorates, where our DFT code's match a calculation with all the electrons."}, "notes": ["A Bader charge is not an oxidation state: in a salt it's usually smaller, and in an alloy it also counts how the atoms share the space.", "Our own script averages the atoms' charges, and gives any maximum of the density on a bond between two like atoms of a non-metal or metalloid to those atoms.", "Electrons between the atoms, as in an electride, count as an atom's unless the density has a maximum there.", "The values leave out spin–orbit coupling.", "The remaining notes are on the crystal's structure and ground state.", "Few compounds of Pa have been made, so a missing competing phase is likelier than usual."], "values": {"mean_charges_e": {"K": 0.85, "Pt": 1.88, "Pa": 2.91, "O": -1.08}, "mean_basin_volumes_Å3": {"K": 16.8, "Pt": 11.7, "Pa": 15.3, "O": 13.3}}, "structure": {"cell": {"a": 8.253}, "sites": [["K", "8c", 0.25, 0.25, 0.25], ["Pt", "4a", 0, 0, 0], ["Pa", "4b", 0.5, 0.5, 0.5], ["O", "24e", 0.2393, 0, 0]], "relaxed_in": "r²SCAN", "starting_structure": "a calculated one from the Alexandria database"}, "ground_state": {"method": "r²SCAN", "program": "our DFT code", "energy_above_hull_meV_per_atom": 12, "magnetic_order": "none"}, "run_times": {"this_property": ["Our DFT code, r²SCAN single point with Bader charges (10 atoms, 9×9×9 k-mesh): 22 s on 4 vCPUs (Intel Xeon)."]}}